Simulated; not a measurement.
{"fragment": "Co(CO)4", "formula": "CoC4O4", "covered_by": "CO*, 4 in the cell, or 3.4 a nm²", "face": "CoSi(100)", "about": "Part of a network of reactions for the thermal atomic layer deposition of CoSi on itself. The slab was cut from the crystal at rev-vdW-DF2's lattice (a = 4.419 Å), and is 7.5 Å thick, with its lowest 50% of atoms held and Co and Si outermost. In rev-vdW-DF2 it had the lowest surface energy, by only 1 to 3%, of 29 endings of 6 low-index faces that aren't polar, each in its smallest cell, at chemical potentials midway between those of the film's equilibria with its two neighbouring solids. In rev-vdW-DF2's tests of this slab with Cl, CO and an adatom, a finer k-mesh than the energies' moved an energy of adsorption by up to 0.008 eV (0.5%), a wider cell (where the site was the same) by 0.005 eV (0.3%), and more held layers by 0.01 eV (0.7%), where the percentages are of those energies' mean size. The clean slab has no moment in rev-vdW-DF2, but r²SCAN+rVV10 has a magnetic state that is 20 meV an atom lower, which isn't used.", "method": "Plane-wave PAW DFT in our DFT code. rev-vdW-DF2 made the structures and vibrations, from starts that learned potentials proposed, and r²SCAN+rVV10, optB88-vdW and RPBE are single points on those structures. optB88-vdW is close kin to rev-vdW-DF2, so their agreement shows little. RPBE has no dispersion, so it binds large fragments too weakly, to the slab and to each other. A star marks what is adsorbed. Energies are electronic, with no zero-point energy unless they say so. PET-MAD ran with D3 dispersion. The slab is Co48Si48, with its lowest 48 atoms held, in a cell of 1.17 nm² by 27.5 Å, with a dipole correction. Its k-mesh is 2×2 shifted for structures and 3×3 for energies, which are extrapolated from a Gaussian smearing of 0.2 eV. Each energy had a search for lower electronic states. rev-vdW-DF2's also tested for a magnet, and the other methods have spin only where it found one. In a bond or a structure the slab's atoms are marked (s) and the layer's (l), and z is from the slab's highest atom under the layer alone. Atoms count as bonded within 1.22 times the sum of their covalent radii plus 0.1 Å, and hollows of different stacking aren't told apart. Wavenumbers are with the slab held still, so by the reduced mass the stretch of a bond to one of its atoms is too low, by up to about half where that atom is much the lighter. The layer is held still too, so the stretch of a heavy atom's bond to one of its light atoms can be several times too low. The layer's copies are spectators, and whatever the equation names is added to them. Every structure has that same count, which stay whole on the slab but are arranged anew, and its energy is taken against the layer alone, as its own search arranged it, which needn't be the lowest way. What is added can squeeze the spectators into the rest of a small cell, which can cost more than on a wide face at this coverage. Only a metal atom that is added, bare or in a complex, may bond to spectators, and not if one of its ligands is their like. Any other bond to one counts as another species, and so as another step. Whether such a layer would form, or last at a process's temperature, isn't tested here.", "the_layer_alone_in_rev-vdW-DF2": {"copies_by_their_bonds": {"C to 1 Co": 4}}, "known_errors": ["Against 9 binding energies of H, O and small molecules on Ru, Rh and Ir, derived from measurements, the mean absolute error was 0.33 eV (29% of the mean size) in rev-vdW-DF2, 0.49 (43%) in r²SCAN+rVV10, 0.33 (29%) in optB88-vdW and 0.29 (25%) in RPBE. In rev-vdW-DF2, all of them were too strong. RPBE's error is mostly that of NH₃ and two alkanes, which it binds too weakly or not at all. In rev-vdW-DF2, 7 differences between them of over 0.2 eV (0.61 on average) were 25% off, and 100% had the right sign. So rev-vdW-DF2 missed our pass mark (0.2 eV and 25%, with differences under 50% off and 85% right in sign). Trends between faces are barely tested. No measured case had a halogen, a precursor or a large ligand, or was on Mo or a compound.", "In all 26 whole reactions that were checked against tabulated enthalpies (of metal halides, carbonyls and RuO₄), all four methods put the way from the gaseous precursor to the film too far uphill, by a mean 1.6 to 1.9 eV a molecule (47% to 57% of the mean size). Their spread doesn't show this error, and how it's shared among the steps is unknown.", "That check is of clean faces. Among spectators only two values were checked, water's binding among O on Ru and CO's barrier to burning among O on Rh (with 0.44 of a layer, against the measured 0.5), and the mean absolute error was 0.18 eV (20% of the mean size) in rev-vdW-DF2, 0.33 (37%) in r²SCAN+rVV10, 0.18 (21%) in optB88-vdW and 0.27 (30%) in RPBE. These are too few for a pass.", "A lower arrangement may exist. A fragment that is no step's reactant has seldom had such a start.", "Of 161 random states and tops on covered faces, a search twice as long from another seed found one lower by over 0.1 eV for 29 (18%), by 1.12 eV at most, and only a higher one for 25. It found one for 1 of the 2 that had none.", "In 14 random cases with no spin in the narrower cells, VASP's r²SCAN+rVV10 gave the saddles' heights over their two ends within 0.008 eV of this program's on average (1.0% of their mean size), and 0.04 eV at worst."], "search": "The learned potential PET-MAD relaxed 56 starts, and then 32 changes to the lowest. The starts brought the free molecule down onto the layer or into a hole in it, or took its poses from the clean face, so a lower form may lie behind a barrier. Some were set aside, as it broke up (19 starts). Another learned potential relaxed the lowest again. DFT relaxed 6 of the proposed structures.", "reaction": "Co(CO)4(g) → Co(CO)4*", "its_energy_eV": {"covered": {"rev-vdW-DF2": -2.72, "r²SCAN+rVV10": -2.94, "optB88-vdW": -2.63, "RPBE": -0.84, "range": "2.10 eV, 92% of their mean size (0.31 eV without RPBE)", "signs": "agree"}}, "entrance": "PET-MAD pressed the molecule through the layer onto the slab and lifted it off in several ways, and DFT relaxed only the highest point of the lowest one or two, with the height of its centre held and springs that keep its bonds from stretching far, which can raise it. A point whose layer then moved by over 0.8 Å is passed over, so the easiest way in may be lower. It lay 3.7 Å from the slab, and at -0.24 eV against the free molecule in rev-vdW-DF2. So no clear barrier over the gas was seen, but the potential may hide one further in. The layer moved by up to 0.4 Å in that relaxation, so a point further in may lie higher.", "in_rev-vdW-DF2": {"bonded": "Co to 2 Co and 1 Si; C to 1 Co; C to 1 Co and 1 Si; O to 1 Si", "bonds_to_the_slab_Å": {"Co1–Si(s)": [2.26], "Co1–Co(s)": [2.66, 2.72], "C4–Co(s)": [1.82], "C8–Co(s)": [1.83], "C8–Si(s)": [2.29], "O9–Si(s)": [1.84]}, "own_bonds_Å": {"Co1–C2": 1.79, "C2–O3": 1.15, "Co1–C4": 2.16, "C4–O5": 1.17, "Co1–C6": 1.77, "C6–O7": 1.15, "Co1–C8": 1.83, "C8–O9": 1.27}, "bader_charge_e": -1.01, "bader_charges_e": {"Co1": 0.42, "C2": 0.92, "O3": -1.09, "C4": 0.78, "O5": -1.09, "C6": 1.0, "O7": -1.08, "C8": 0.4, "O9": -1.28}, "work_function_eV": {"the_layer_alone": 5.53, "with_it": 5.66}, "to_the_nearest_spectators_Å": ["O9–C(l) 2.86", "O9–C(l) 2.91", "O3–O(l) 3.01"], "structure_Å": "Co1 0.00 0.00 1.75; C2 -1.11 -1.26 2.37; O3 -1.77 -2.05 2.90; C4 -1.39 1.65 1.82; O5 -1.65 2.22 2.81; C6 0.79 0.09 3.33; O7 1.32 0.14 4.35; C8 1.33 1.10 1.15; O9 2.16 1.89 1.67; Co(s) 1.05 0.77 -0.64; Si(s) -0.56 -0.99 -0.19; Co(s) -1.49 1.37 0.03; Si(s) 2.79 2.45 0.03; C(l) 1.78 4.73 1.70; C(l) 5.04 1.41 1.70; O(l) -1.24 -5.01 2.91"}, "notes": ["On the clean face it relaxed to Co(CO)2* + 2 CO*."], "doubts": ["Some of these results are doubtful; see the notes after them."], "notes_on_the_results": {"doubts": ["On PET-MAD 19 of 56 starts of Co(CO)4* broke up, so it may split where it reaches the slab, as most of those starts put it in a ready hole in the layer. Its state is only the lowest that stayed whole."]}, "run_times": ["a search for a fragment's layers with the learned potential PET-MAD (132 atoms): 5,881 s on 16 vCPUs (AMD EPYC).", "anneals by molecular dynamics, and relaxations with a learned potential, and not DFT (104 atoms): 109 s on one shared H100.", "relaxations with a learned potential, and not DFT, 2 runs (104 to 113 atoms): 1 to 3 s each on one shared H100.", "rev-vdW-DF2 relaxation of a slab in our DFT code, 11 runs (104 to 113 atoms): 105 to 1,819 s each on 16 vCPUs (AMD EPYC, Intel Xeon).", "rev-vdW-DF2 single point on a slab in our DFT code, with a search for lower electronic states, 8 runs (104 to 113 atoms): 38 to 1,063 s each on 16 vCPUs (AMD EPYC, Intel Xeon).", "a search for a fragment's poses with the learned potential PET-MAD (105 atoms): 2,610 s on 16 vCPUs (AMD EPYC).", "a search for a fragment's poses among spectators with the learned potential PET-MAD (113 atoms): 1,547 s on 16 vCPUs (AMD EPYC).", "r²SCAN+rVV10 single point on a slab in our DFT code, with a search for lower electronic states, 4 runs (104 to 113 atoms): 171 to 494 s each on 16 vCPUs (AMD EPYC, Intel Xeon).", "optB88-vdW single point on a slab in our DFT code, with a search for lower electronic states, 3 runs (104 to 113 atoms): 51 to 191 s each on 16 vCPUs (AMD EPYC, Intel Xeon).", "RPBE single point on a slab in our DFT code, with a search for lower electronic states, 3 runs (104 to 113 atoms): 62 to 171 s each on 16 vCPUs (Intel Xeon).", "rev-vdW-DF2 force constants of an adsorbate by finite differences in our DFT code, 2 runs (113 atoms): 509 to 1,687 s each on 16 vCPUs (Intel Xeon).", "rev-vdW-DF2 relaxation with a molecule's height held in our DFT code, with the learned potential PET-MAD choosing the steps, 2 runs (113 atoms): 1,342 to 1,585 s each on 16 vCPUs (Intel Xeon).", "rev-vdW-DF2 single point on a slab in our DFT code, with a search for lower electronic states (113 atoms): 452 s on 32 vCPUs (Intel Xeon).", "optB88-vdW single point on a slab in our DFT code, with a search for lower electronic states (113 atoms): 388 s on 32 vCPUs (Intel Xeon).", "RPBE single point on a slab in our DFT code, with a search for lower electronic states (113 atoms): 1,018 s on 32 vCPUs (Intel Xeon)."]}